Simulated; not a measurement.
{"material": "amorphous SiO₂/largely crystalline HfO₂ with an oxide layer of 75% Be and 25% Y", "family": "dipole layers between amorphous silica and largely crystalline hafnia", "design": {"dopant": "Be", "codopant": "Y", "share": 25}, "added_cations_1e14_per_cm2": {"Be": 5.44, "Y": 1.81}, "method": "Learned potentials made this structure. NEP89 quenched the two films, and PET-MAD relaxed them, and then, with every mass set to 25 u, melted the middle of the stack at 5000 K, held it at 3200 K for 4.5 ps, cooled it to 1400 K in 9 ps and then to 100 K, and relaxed it. r²SCAN at 500 eV (PAW, Γ point, dipole correction) then relaxed it for up to 12 steps, towards 0.12 eV/Å. Atoms tagged 0 stayed where the potentials put them, and those tagged 2 moved as one body. The undoped stacks' and crystalline oxides' values were calculated beforehand in the DFT code, with the same PAW files. A threshold shift is the vacuum step of a blank, which is the same stack with a layer of HfO₂, less this stack's.", "check_against_measurements": "This method missed its check: for six elements, differences between mean shifts were 0.32 V off, where 0.25 was allowed and predicting no change gives 0.44. That supports a large change's direction, and not its size. The other quantities are unchecked. No measured shift was compared for Be. Measured with Y alone, in other stacks: −0.14 V for 0.1 nm of its oxide, and −0.22 V for 0.7 nm (Zheng et al., IEEE Transactions on Electron Devices, 2022).", "limits": "There is no silicon channel, gate metal or fixed charge, and the layer was put at the interface by hand. The potentials have no explicit long-range electrostatics. PET-MAD's energies favour large dipoles more than r²SCAN's do, so it probably exaggerates differences between layers. The slab's free faces can set its gap. The melt's height is fixed by an assumed volume for each oxide, which the added thickness mostly repeats.", "note": "This is one small glass. Its step scatters from glass to glass by 0.6 to 1.2 V, depending on the layer, so only the mean of many is a prediction. A state's shares are as the DFT code divides it among the atoms, and another division would give other shares.", "zero_of_the_shifts": "The blank only adds HfO₂ to HfO₂, which should shift nothing, yet its vacuum step lies 0.26 ± 0.05 V from that of the stack with no layer, for an unknown cause. So the zero of these shifts is unsure by about that much, and those from the blank were mostly more negative than the measured ones. This layer's mean shift is negative from the blank and positive from the stack with no layer, so the calculation doesn't show which way it moves a threshold.", "threshold_shift_of_all_cells_V": {"mean": -0.084, "standard_error": 0.073, "cells": 128, "mean_from_the_stack_with_no_layer": 0.18}, "r2SCAN": {"vacuum_step_hafnia_less_silica_eV": -2.163, "slab_gap_eV": 3.181, "highest_filled_state_shares": {"O": 0.95, "Si": 0.04, "Hf": 0.0, "Be": 0.02, "Y": 0.0}, "lowest_empty_state_shares": {"O": 0.39, "Si": 0.0, "Hf": 0.6, "Be": 0.0, "Y": 0.0}, "threshold_shift_V": 1.061, "largest_force_left_eV_per_angstrom": 0.104, "dopants": {"Be": {"effective_coordination_number": 3.04, "oxygen_bond_angstrom": 1.55, "share_of_its_oxygens_on_Si": 0.6, "share_of_its_oxygens_on_Hf": 0.4}, "Y": {"effective_coordination_number": 5.43, "oxygen_bond_angstrom": 2.256, "share_of_its_oxygens_on_Si": 0.55, "share_of_its_oxygens_on_Hf": 0.45}}, "Si_O_Si_bridges": 41, "oxygens_on_one_Si": 14, "O_O_bonds": 0}, "structure_from_the_learned_potentials": {"cell_angstrom": [10.5, 10.5, 28.0], "elements": "O Si O Si O O Si Si O Si O Si O O O O Si O O O O Si Si O O O Si O O O O O Si O O O O Si O O O O Si O O Si Si Si O O O Si O O Si O O O O O O Si Si O O O O O Si Si Si Si O O O O O Hf O Hf O Hf O O O O Hf O O O Hf O O O Hf Hf O O O O O Hf O O O Hf O O O O O Hf Hf Hf Hf Hf Hf O O Hf O O O O Hf Hf O Hf O O Hf O Hf O O O O Hf Hf Hf O O O O O Be Be Y O Be O O O O O Y Be O Be O Be", "tags": "11000111100000111010100001100110101010001001010000001100100111111111110012121112111122121221121111122122122212211212212221221212222211112212121111111111111111111", "positions_angstrom": [[4.853, 9.491, 14.568], [7.804, 4.463, 11.457], [5.775, 4.204, 5.568], [0.482, 7.724, 6.212], [7.397, 4.171, 7.578], [2.649, 3.711, 10.008], [6.18, 0.965, 10.4], [3.47, 10.004, 14.0], [6.339, 4.472, 12.318], [7.151, 4.893, 6.131], [1.87, 5.605, 8.447], [2.647, 4.184, 8.457], [4.549, 8.046, 6.469], [10.038, 4.964, 7.443], [8.46, 2.951, 11.444], [7.324, 5.066, 10.027], [6.516, 6.47, 9.778], [0.224, 9.252, 5.667], [7.636, 7.643, 9.686], [6.677, 8.81, 7.582], [6.697, 2.293, 9.597], [1.114, 0.074, 6.12], [10.056, 5.0, 5.812], [2.691, 8.866, 8.372], [0.391, 0.531, 7.488], [0.659, 2.61, 11.525], [2.184, 3.141, 11.434], [0.072, 7.45, 7.787], [1.223, 1.496, 5.338], [10.461, 6.063, 10.06], [6.391, 1.35, 11.97], [8.544, 4.627, 5.307], [3.296, 0.47, 11.092], [0.797, 4.043, 5.331], [3.55, 1.206, 14.228], [3.434, 2.932, 5.623], [7.03, 10.178, 9.974], [5.918, 7.465, 7.1], [4.088, 4.281, 7.722], [10.306, 6.548, 5.329], [7.252, 0.088, 17.077], [8.363, 1.619, 7.673], [0.286, 5.98, 8.468], [8.796, 5.351, 12.249], [2.669, 10.062, 6.173], [5.788, 6.069, 12.671], [9.507, 0.617, 8.295], [7.537, 9.067, 8.928], [5.611, 6.534, 8.393], [2.092, 7.518, 6.16], [8.942, 9.605, 8.4], [4.738, 3.371, 6.525], [9.214, 1.007, 12.582], [9.716, 1.199, 9.834], [7.131, 2.637, 8.063], [1.788, 3.089, 7.585], [5.698, 6.724, 11.177], [5.706, 2.26, 7.296], [6.842, 6.506, 6.163], [6.687, 6.74, 13.78], [4.658, 0.526, 10.212], [9.752, 1.88, 11.275], [2.671, 5.753, 12.923], [2.158, 9.392, 14.797], [4.29, 5.751, 13.198], [2.058, 0.285, 10.167], [3.364, 9.953, 12.376], [3.307, 2.0, 11.782], [3.51, 2.005, 15.642], [0.783, 7.138, 11.045], [1.808, 2.898, 5.947], [3.081, 8.616, 6.807], [0.088, 2.987, 17.109], [2.009, 9.033, 22.689], [7.479, 2.874, 16.741], [5.509, 9.031, 22.685], [5.528, 5.406, 18.987], [0.193, 6.941, 18.482], [0.478, 8.114, 16.571], [3.76, 2.633, 22.251], [2.003, 5.511, 18.98], [3.793, 1.481, 18.692], [2.34, 3.053, 15.76], [3.775, 5.225, 17.078], [3.762, 4.103, 20.86], [7.261, 4.102, 20.869], [5.602, 4.269, 17.193], [2.018, 6.59, 22.633], [2.154, 2.743, 18.606], [0.259, 4.106, 20.872], [7.259, 2.629, 22.255], [9.815, 9.447, 14.51], [5.653, 7.864, 18.378], [9.009, 6.589, 22.64], [3.758, 6.829, 18.468], [0.186, 1.532, 18.546], [4.879, 2.931, 15.592], [8.882, 2.782, 18.922], [3.633, 8.242, 16.963], [2.013, 3.781, 22.681], [7.263, 1.376, 20.669], [2.0, 9.412, 17.194], [3.768, 6.631, 20.674], [0.252, 1.38, 20.674], [9.275, 6.76, 14.543], [5.512, 5.22, 21.157], [0.257, 9.351, 20.875], [7.262, 6.629, 20.678], [7.289, 5.449, 17.046], [3.758, 9.351, 20.868], [9.007, 3.78, 22.689], [8.997, 4.162, 17.501], [1.804, 4.232, 17.298], [3.761, 7.882, 22.261], [0.559, 7.841, 14.526], [0.259, 7.884, 22.268], [9.009, 5.221, 21.164], [1.905, 8.02, 18.711], [5.51, 1.337, 22.621], [7.259, 7.881, 22.265], [3.758, 1.376, 20.669], [7.202, 2.431, 14.016], [7.261, 9.348, 20.87], [5.511, 6.587, 22.634], [9.014, 9.674, 16.495], [0.258, 2.633, 22.259], [5.455, 0.27, 19.033], [5.51, 10.465, 21.152], [0.261, 6.632, 20.683], [9.007, 9.032, 22.693], [2.008, 10.468, 21.158], [5.507, 3.779, 22.681], [7.317, 6.854, 18.572], [8.952, 8.028, 18.262], [9.012, 0.293, 18.997], [9.02, 5.514, 19.06], [2.007, 1.341, 22.625], [9.008, 10.468, 21.158], [7.269, 1.439, 18.536], [2.012, 5.222, 21.159], [3.541, 0.773, 16.753], [9.005, 1.338, 22.632], [0.313, 0.15, 17.084], [5.413, 2.73, 18.405], [10.484, 7.347, 12.474], [7.782, 7.211, 14.786], [9.375, 6.428, 13.039], [5.621, 9.201, 16.535], [8.838, 0.955, 15.31], [7.74, 1.803, 12.705], [1.918, 6.362, 14.199], [2.104, 0.175, 18.963], [0.95, 8.512, 10.345], [2.213, 6.467, 11.546], [2.421, 4.144, 12.683], [5.183, 2.722, 13.302], [7.787, 2.064, 15.382], [7.552, 8.264, 15.908], [1.865, 9.375, 9.511], [0.16, 5.473, 17.076], [9.42, 0.34, 14.036]]}, "structure_after_r2SCAN": {"cell_angstrom": [10.5, 10.5, 28.0], "elements": "O Si O Si O O Si Si O Si O Si O O O O Si O O O O Si Si O O O Si O O O O O Si O O O O Si O O O O Si O O Si Si Si O O O Si O O Si O O O O O O Si Si O O O O O Si Si Si Si O O O O O Hf O Hf O Hf O O O O Hf O O O Hf O O O Hf Hf O O O O O Hf O O O Hf O O O O O Hf Hf Hf Hf Hf Hf O O Hf O O O O Hf Hf O Hf O O Hf O Hf O O O O Hf Hf Hf O O O O O Be Be Y O Be O O O O O Y Be O Be O Be", "tags": "11000111100000111010100001100110101010001001010000001100100111111111110012121112111122121221121111122122122212211212212221221212222211112212121111111111111111111", "positions_angstrom": [[4.802, 9.415, 14.398], [7.751, 4.471, 11.486], [5.775, 4.204, 5.568], [0.482, 7.724, 6.212], [7.397, 4.171, 7.578], [2.639, 3.73, 10.007], [6.125, 0.957, 10.313], [3.443, 9.934, 13.78], [6.264, 4.523, 12.319], [7.151, 4.893, 6.131], [1.87, 5.605, 8.447], [2.647, 4.184, 8.457], [4.549, 8.046, 6.469], [10.038, 4.964, 7.443], [8.395, 2.95, 11.422], [7.302, 5.084, 10.055], [6.503, 6.488, 9.782], [0.224, 9.252, 5.667], [7.636, 7.648, 9.694], [6.677, 8.81, 7.582], [6.677, 2.306, 9.583], [1.114, 0.074, 6.12], [10.056, 5.0, 5.812], [2.691, 8.866, 8.372], [0.391, 0.531, 7.488], [0.622, 2.667, 11.531], [2.171, 3.126, 11.411], [0.072, 7.45, 7.787], [1.223, 1.496, 5.338], [10.402, 6.027, 10.045], [6.306, 1.31, 11.885], [8.544, 4.627, 5.307], [3.262, 0.446, 10.923], [0.797, 4.043, 5.331], [3.506, 1.126, 14.024], [3.434, 2.932, 5.623], [6.999, 10.175, 9.949], [5.918, 7.465, 7.1], [4.088, 4.281, 7.722], [10.306, 6.548, 5.329], [7.127, 0.207, 16.765], [8.363, 1.619, 7.673], [0.286, 5.98, 8.468], [8.768, 5.284, 12.321], [2.669, 10.062, 6.173], [5.721, 6.133, 12.663], [9.507, 0.617, 8.295], [7.537, 9.067, 8.928], [5.611, 6.534, 8.393], [2.092, 7.518, 6.16], [8.942, 9.605, 8.4], [4.738, 3.371, 6.525], [9.168, 0.996, 12.528], [9.712, 1.228, 9.822], [7.131, 2.637, 8.063], [1.788, 3.089, 7.585], [5.658, 6.764, 11.16], [5.706, 2.26, 7.296], [6.842, 6.506, 6.163], [6.64, 6.784, 13.77], [4.607, 0.557, 10.024], [9.719, 1.91, 11.261], [2.619, 5.72, 12.939], [2.088, 9.343, 14.514], [4.219, 5.893, 13.207], [1.974, 0.274, 10.068], [3.4, 9.88, 12.158], [3.263, 1.944, 11.668], [3.416, 1.96, 15.404], [0.709, 7.098, 11.03], [1.808, 2.898, 5.947], [3.081, 8.616, 6.807], [0.019, 3.053, 16.827], [1.937, 9.084, 22.387], [7.366, 2.941, 16.53], [5.437, 9.082, 22.383], [5.452, 5.453, 18.679], [0.175, 6.972, 18.24], [0.468, 8.13, 16.437], [3.688, 2.684, 21.95], [1.925, 5.547, 18.671], [3.726, 1.576, 18.417], [2.224, 2.985, 15.481], [3.702, 5.247, 16.774], [3.69, 4.154, 20.559], [7.189, 4.152, 20.568], [5.533, 4.321, 16.928], [1.946, 6.641, 22.332], [2.103, 2.819, 18.277], [0.187, 4.156, 20.571], [7.186, 2.68, 21.954], [9.682, 9.448, 14.474], [5.553, 7.923, 18.217], [8.936, 6.64, 22.339], [3.705, 6.849, 18.204], [0.149, 1.618, 18.241], [4.769, 2.904, 15.403], [8.829, 2.838, 18.648], [3.554, 8.237, 16.719], [1.941, 3.832, 22.379], [7.191, 1.427, 20.368], [1.958, 9.436, 17.03], [3.695, 6.682, 20.373], [0.18, 1.43, 20.373], [9.182, 6.798, 14.538], [5.44, 5.271, 20.856], [0.185, 9.402, 20.574], [7.19, 6.68, 20.377], [7.214, 5.501, 16.726], [3.686, 9.402, 20.567], [8.935, 3.831, 22.387], [8.93, 4.227, 17.228], [1.739, 4.3, 16.935], [3.688, 7.933, 21.96], [0.484, 7.862, 14.413], [0.187, 7.935, 21.967], [8.937, 5.272, 20.863], [1.884, 8.078, 18.553], [5.438, 1.388, 22.319], [7.187, 7.932, 21.964], [3.686, 1.427, 20.368], [7.11, 2.389, 13.897], [7.189, 9.399, 20.569], [5.439, 6.638, 22.333], [8.94, 9.764, 16.468], [0.186, 2.684, 21.957], [5.376, 0.318, 18.725], [5.438, 10.516, 20.85], [0.189, 6.683, 20.382], [8.935, 9.083, 22.391], [1.936, 10.519, 20.856], [5.435, 3.83, 22.38], [7.286, 6.982, 18.182], [8.974, 8.135, 18.152], [8.93, 0.341, 18.593], [8.925, 5.586, 18.756], [1.935, 1.392, 22.324], [8.936, 10.519, 20.857], [7.168, 1.539, 18.243], [1.94, 5.272, 20.857], [3.476, 0.741, 16.532], [8.933, 1.389, 22.33], [0.305, 0.18, 16.851], [5.343, 2.806, 18.186], [10.371, 7.344, 12.429], [7.696, 7.183, 14.845], [9.272, 6.437, 13.05], [5.495, 9.284, 16.406], [8.871, 1.064, 15.24], [7.668, 1.767, 12.603], [1.778, 6.245, 14.203], [2.042, 0.256, 18.717], [0.928, 8.465, 10.332], [2.104, 6.392, 11.566], [2.557, 4.089, 12.668], [5.104, 2.716, 13.137], [7.722, 2.06, 15.242], [7.442, 8.168, 16.066], [1.808, 9.338, 9.475], [0.088, 5.523, 16.8], [9.384, 0.368, 13.99]]}, "run_times": ["melt and quench of 2 cells with the learned potential PET-MAD, 64 runs (161 atoms): 2,073 to 7,025 s each on 4 vCPUs (AMD EPYC, Intel Xeon).", "r²SCAN relaxation, 128 runs (161 atoms): 112 to 794 s each on 16 vCPUs (AMD EPYC, Intel Xeon).", "HSE06 single point, 4 runs (161 atoms): 350 to 705 s each on 16 vCPUs (AMD EPYC, Intel Xeon)."]}